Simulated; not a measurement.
{"conductor": "CuAl2 (θ phase)", "grain_boundary": "asymmetric 33° boundary (-7 7 -2)/(-5 5 -6)", "series": ["Asymmetric high-angle grain boundaries in CuAl2 (θ phase)"], "method_of_the_energies": "Plane-wave PAW DFT in our DFT code, at 0 K, without vibrations or spin–orbit coupling. The periodic cell has 312 atoms, and two boundaries about 15 Å apart, which an inversion makes alike. r²SCAN relaxed its atoms (to 0.015 eV/Å, on a coarser mesh, and without the program's test for saddles) and its third vector. The energies are single points on a mesh of 68 k-points in the whole zone, in 2 layers along the normal, with a Gaussian smearing of 0.15 eV extrapolated to none, and with the search for lower electronic states on. Those in PBEsol and RPBE are on r²SCAN's structures, scaled evenly to each method's own bulk volume. The plane waves fade out smoothly around 450 eV in r²SCAN, 450 eV in PBEsol and 450 eV in RPBE. The boundary's energy is the excess over the perfect crystal, strained as each grain is, on the same k-points in the plane, so that much of their error cancels.", "method_of_the_resistance": "Landauer transmission at zero bias between two semi-infinite perfect crystals, from plane-wave PAW DFT in our DFT code, in r²SCAN, PBEsol and LAK (the meta-GGA of Lebeda, Aschebrock and Kümmel), all on one structure. The junction's potential comes from a slab of 464 atoms, with about 15 Å or more of each crystal, k-points that span 38 Å or more, a Gaussian smearing of 0.1 eV and no search for lower electronic states. Each crystal's potential comes from a bulk run of its own. The plane waves fade out smoothly around 450 eV in r²SCAN, 360 eV in PBEsol and 570 eV in LAK. The conductance per area, G, is averaged over the electrons' energies at 300 K, with the atoms at rest, and is summed over 38 inequivalent k-points in r²SCAN, on a fixed mesh of 12×6. With G₁ and G₂ the perfect crystals' ballistic conductances, the specific resistance is 1/G − (1/G₁ + 1/G₂)/2, a formula that takes the arriving electrons' directions to be randomised. 1 fΩ m² is 10⁻¹⁵ Ω m². The junction is one boundary of the periodic cell, cut midway to the next on each side, and not relaxed again. The program's second, refined self-consistent run was left out.", "structure_found_by": "Learned potentials only proposed the structures. 4 independent searches, and one more from their best, made 9,740 trials on the learned NEP89 and PET-MAD-XS, many with annealing, that varied the grains' slide and the boundary's number of atoms, and exchanged unlike atoms, at the crystal's own composition. The learned PET-MAD ranked the best, and another learned potential annealed the lowest again. r²SCAN relaxed 20 candidates, and this is the lowest that ended soundly, as the relaxation's mesh ranked them. No larger repeat was tried, and the search kept the boundary to a layer about 10 Å thick.", "tests": "These tests began from our usual meshes, which have a single layer of k-points along the normal. We tested one randomly drawn high-angle boundary in each of nine conductors, in r²SCAN. Grains about 1.7 times as thick changed the energy by at most 3%. Outside MoSi2, they changed the resistance by 4% in Cu and by under 2% in the rest. In six, 18 Å of each crystal in place of 11, and a finer sum over k-points, each changed the resistance by under 1%. MoSi2's changed by 7% with a longer slab and by 2% with a finer sum. Searches twice as long, from other seeds, changed the energy by at most 1.9% for eight boundaries in elemental metals and eight in compounds, but two of their resistances by 5 and 9%. For one boundary each in CoAl, RhAl, IrAl, NiSi and NiSi2, 22 Å of each crystal in place of 15 changed the resistance by at most 0.4%, though a crystal's potential had strayed by up to 0.5 eV. On 15 ordered grain boundaries in 11 conductors, 25 Å of each crystal in the slab changed the resistance by at most 0.5%. As a second code, SIESTA with TBtrans repeated 21 of our smaller general boundaries and faults in PBEsol, on the same structures and by the same formula. Of those, 9 had guests, and all were drawn at random. Our DFT code's whole resistance differed from SIESTA's by a median 0.9%, and by at most 19%.", "lab_check": "We found no usable measurement of the resistance of a boundary or fault in such a compound. On elemental metals' clean boundaries this method missed its lab check, as in earlier studies, since real polycrystals resisted up to several times as much. These energies haven't been compared with measurements.", "geometry": {"chosen": "At random, from the boundaries with unlike planes on the two sides that fit a small periodic cell, are turned by over 15° and lie over 10° from a symmetric one. It stands for a general boundary, but isn't a draw from a real film's.", "lower grain": {"plane": "(-7 7 -2)", "along_x": "[-1 -1 0]"}, "upper grain": {"plane": "(-5 5 -6)", "along_x": "[-1 -1 0]"}, "disorientation_deg": 33, "that_smallest_equivalent_rotation's_axis_from_the_boundary's_normal_deg": 90, "largest_strain_of_either_grain_in_the_plane_percent": 0.48, "r²SCAN_lattice_constants_A": [6.001, 6.001, 4.8]}, "doubts": ["Some of these results are doubtful; see the notes after them."], "energy_J_m2": {"r²SCAN": 0.52, "PBEsol": 0.56, "RPBE": 0.46}, "resistance": {"r²SCAN": {"specific_resistance_fOhm_m2": 1.41, "conductance_per_fOhm_m2": 0.4066, "perfect_crystal's_ballistic_conductance_per_fOhm_m2": {"lower grain": 0.935, "upper grain": 0.975}, "percent_of_channels_reflected": {"lower grain": 56.5, "upper grain": 58.3}, "percent_that_must_reflect_for_want_of_a_channel_at_the_same_wavevector_of_this_cell": {"lower grain": 5.0, "upper grain": 9.0}, "change_in_the_resistance_on_every_other_k_point_percent": -1.1}, "PBEsol": {"specific_resistance_fOhm_m2": 1.35, "conductance_per_fOhm_m2": 0.4239, "perfect_crystal's_ballistic_conductance_per_fOhm_m2": {"lower grain": 0.959, "upper grain": 1.01}, "percent_of_channels_reflected": {"lower grain": 55.8, "upper grain": 58.2}, "percent_that_must_reflect_for_want_of_a_channel_at_the_same_wavevector_of_this_cell": {"lower grain": 3.0, "upper grain": 9.0}, "change_in_the_resistance_on_every_other_k_point_percent": -1.6}, "LAK": {"specific_resistance_fOhm_m2": 1.47, "conductance_per_fOhm_m2": 0.3942, "perfect_crystal's_ballistic_conductance_per_fOhm_m2": {"lower grain": 0.918, "upper grain": 0.952}, "percent_of_channels_reflected": {"lower grain": 57.1, "upper grain": 58.6}, "percent_that_must_reflect_for_want_of_a_channel_at_the_same_wavevector_of_this_cell": {"lower grain": 5.0, "upper grain": 8.0}, "change_in_the_resistance_on_every_other_k_point_percent": -1.6}}, "its_range_across_methods_as_percent_of_their_mean": 8.6, "resistivity_that_one_such_boundary_across_a_line_every_10_nm_would_add_uOhm_cm": {"r²SCAN": 14.1, "PBEsol": 13.5, "LAK": 14.7}, "resistance_over_that_of_a_wall_that_scatters_every_electron_at_random": {"r²SCAN": 1.3, "PBEsol": 1.3, "LAK": 1.4}, "copper_by_the_same_methods": {"of": "the mean of six asymmetric high-angle grain boundaries", "specific_resistance_fOhm_m2": {"r²SCAN": 0.185, "PBEsol": 0.184, "LAK": 0.19}, "this_one's_over_that": {"r²SCAN": 7.6, "PBEsol": 7.3, "LAK": 7.7}}, "another_form_of_this_boundary": {"about": "In r²SCAN, the highest form on which one of the searches ended, as the relaxation's mesh ranked them.", "energy_J_m2": 0.57, "specific_resistance_fOhm_m2": 1.33}, "the_boundary": {"about": "In r²SCAN, against the perfect crystal with as many atoms. An atom is disturbed if its dozen or so nearest neighbours lie, as a root mean square, over 0.24 Å from their places on either side, where one of the wrong element counts as missing.", "repeat's_area_A2": 147.8, "excess_volume_A3_per_A2": 0.14, "disturbed_atoms_per_nm2": 55.5, "thickness_of_their_layer_A": 10.7, "change_in_pairs_within_2.96_A_per_nm2": {"Al–Al": 23.0, "Al–Cu": -4.1, "Cu–Cu": 0.7}, "shortest_distances_A": {"Al–Al": {"here": 2.6, "in_the_bulk": 2.7}, "Al–Cu": {"here": 2.37, "in_the_bulk": 2.56}, "Cu–Cu": {"here": 2.38, "in_the_bulk": 2.4}}, "roomiest_hole's_distance_to_its_atoms_A": {"here": 2.21, "in_the_bulk": 1.85}}, "structure": {"repeat_in_the_plane_A": [[8.4873, 0.0, 0.0], [0.0, 17.4107, 0.0]], "lower_crystal": {"fills_the_heights_below_A": -0.068, "vectors_A": [[-8.4873, 0.0, 0.0], [0.0, -17.4107, 0.0], [4.2437, -2.3365, 0.5865]], "atoms_A": [["Cu", 2.124, 8.065, 2.346], ["Cu", 2.12, 10.401, 1.759], ["Al", -1.352, 7.424, 4.692], ["Al", 1.353, 8.705, 0.0], ["Al", 0.0, 6.71, 1.895], ["Al", 0.0, 9.419, 2.797]]}, "atoms_between_A": [["Cu", 2.127, -0.004, -0.015], ["Al", 1.354, 8.697, -0.006], ["Al", 7.133, 8.714, 0.006], ["Cu", 6.36, 0.004, 0.015], ["Al", 4.246, 13.717, 0.156], ["Al", 0.003, 1.352, 0.461], ["Cu", 2.141, 15.057, 0.543], ["Al", 2.889, 6.36, 0.565], ["Cu", 6.349, 15.067, 0.575], ["Al", 5.603, 6.376, 0.577], ["Al", -0.006, 11.377, 0.696], ["Al", 4.244, 16.418, 1.047], ["Al", 1.366, 4.03, 1.159], ["Al", 7.123, 4.035, 1.181], ["Cu", 2.104, 12.724, 1.211], ["Cu", 6.368, 12.739, 1.241], ["Al", 4.253, 9.024, 1.303], ["Al", -0.001, 14.089, 1.501], ["Cu", 2.105, 10.374, 1.718], ["Cu", 6.378, 10.387, 1.737], ["Al", 2.902, 1.685, 1.74], ["Al", 5.613, 1.712, 1.798], ["Al", 0.016, 6.721, 1.9], ["Al", 4.234, 11.678, 2.105], ["Al", 1.377, 16.686, 2.304], ["Cu", 2.146, 8.06, 2.364], ["Al", 7.061, 16.743, 2.366], ["Cu", 6.37, 8.078, 2.385], ["Al", 4.261, 4.326, 2.487], ["Al", 0.01, 9.422, 2.728], ["Cu", 6.376, 5.723, 2.871], ["Cu", 2.149, 5.702, 2.884], ["Al", 2.929, 14.364, 2.912], ["Al", 5.63, 14.415, 3.0], ["Al", 8.46, 2.118, 3.007], ["Al", 4.253, 7.026, 3.309], ["Cu", 2.143, 3.375, 3.537], ["Al", 1.441, 12.048, 3.571], ["Al", 7.097, 12.055, 3.578], ["Cu", 6.349, 3.409, 3.615], ["Al", 4.26, 17.078, 3.684], ["Al", 0.008, 4.783, 3.872], ["Cu", 2.16, 0.986, 4.044], ["Al", 0.004, 14.632, 4.055], ["Al", 2.895, 9.736, 4.115], ["Al", 5.614, 9.758, 4.153], ["Cu", 6.332, 1.059, 4.188], ["Al", 0.026, 17.374, 4.599], ["Cu", 2.123, 15.857, 4.656], ["Al", 1.415, 7.447, 4.661], ["Al", 4.199, 12.301, 4.676], ["Al", 4.194, 2.411, 4.682], ["Al", 7.174, 7.482, 4.702], ["Cu", 6.357, 16.068, 4.827], ["Al", 5.613, 5.259, 5.225], ["Al", 2.916, 5.125, 5.277], ["Al", 8.464, 10.057, 5.29], ["Cu", 0.035, 12.629, 5.674], ["Al", 1.362, 2.671, 5.737], ["Al", 6.342, 13.829, 5.79], ["Al", 4.314, 7.753, 5.873], ["Cu", 2.148, 11.323, 5.885], ["Cu", 6.292, 11.414, 5.916], ["Al", 4.204, 15.594, 5.991], ["Al", 6.619, 2.85, 6.021], ["Cu", 0.045, 15.686, 6.323], ["Al", 0.168, 5.598, 6.374], ["Al", 2.117, 13.881, 6.402], ["Al", 2.13, 0.011, 6.455], ["Al", 5.071, 0.7, 6.839], ["Cu", 2.199, 6.974, 6.981], ["Cu", 6.432, 6.903, 7.048], ["Al", 7.781, 0.681, 7.12], ["Al", 6.365, 9.374, 7.208], ["Cu", 4.289, 3.082, 7.231], ["Al", 4.123, 11.674, 7.267], ["Al", 2.517, 9.437, 7.537], ["Cu", 8.414, 3.222, 7.606], ["Cu", 2.145, 4.419, 7.618], ["Al", 0.365, 11.09, 7.729], ["Al", 4.445, 5.515, 7.784], ["Al", 6.446, 15.531, 7.858], ["Cu", 4.27, 14.152, 7.952], ["Cu", 0.04, 13.945, 7.971], ["Al", 0.086, 7.971, 8.074], ["Al", 2.118, 1.965, 8.183], ["Al", 6.427, 12.554, 8.356], ["Cu", 4.263, 7.885, 8.397], ["Al", 7.214, 5.175, 8.522], ["Al", 3.562, 16.471, 8.631], ["Al", 0.826, 16.34, 8.7], ["Al", 6.307, 2.731, 8.908], ["Cu", 4.261, 1.437, 9.243], ["Al", 2.094, 6.406, 9.282], ["Al", 4.902, 10.071, 9.359], ["Cu", 0.006, 1.435, 9.359], ["Al", 2.137, 13.758, 9.382], ["Cu", 7.445, 9.876, 9.522], ["Al", 6.376, 0.073, 9.638], ["Cu", 4.238, 12.428, 9.689], ["Al", 3.581, 3.813, 9.769], ["Cu", 0.006, 12.348, 9.78], ["Al", 6.363, 7.53, 9.865], ["Al", 0.823, 3.807, 9.92], ["Al", 2.086, 10.881, 10.052], ["Al", 5.026, 14.754, 10.356], ["Al", 7.736, 14.7, 10.372], ["Cu", 4.277, 6.195, 10.387], ["Cu", 8.429, 6.149, 10.448], ["Al", 2.138, 1.085, 10.733], ["Al", 6.326, 4.732, 10.926], ["Al", 0.652, 8.471, 10.944], ["Al", 3.384, 8.45, 10.966], ["Cu", 4.256, 17.147, 10.968], ["Cu", 0.014, 17.103, 10.98], ["Al", 6.346, 12.138, 11.156], ["Al", 2.132, 15.692, 11.293], ["Cu", 4.192, 10.82, 11.566], ["Al", 4.994, 2.109, 11.584], ["Cu", -0.007, 10.811, 11.606], ["Al", 7.7, 2.083, 11.63], ["Al", 2.102, 5.845, 11.902], ["Al", 6.358, 9.407, 11.921], ["Al", 3.469, 13.147, 12.097], ["Al", 0.777, 13.119, 12.134], ["Cu", 4.218, 4.488, 12.157], ["Cu", 8.476, 4.451, 12.206], ["Al", 6.375, 16.856, 12.398], ["Al", 2.122, 3.078, 12.52], ["Cu", 4.258, 15.484, 12.691], ["Cu", -0.002, 15.466, 12.704], ["Al", 5.021, 6.841, 12.728], ["Al", 7.73, 6.822, 12.766], ["Al", 2.101, 10.562, 12.96], ["Al", 6.366, 14.084, 13.057], ["Cu", 4.226, 9.173, 13.313], ["Al", 3.476, 0.428, 13.323], ["Al", 0.78, 0.413, 13.323], ["Cu", -0.007, 9.175, 13.349], ["Al", 6.358, 4.176, 13.628], ["Al", 2.111, 7.807, 13.686], ["Al", 4.996, 11.518, 13.888], ["Cu", 4.242, 2.801, 13.893], ["Cu", 0.005, 2.784, 13.91], ["Al", 7.708, 11.515, 13.913], ["Al", 2.128, 15.225, 14.095], ["Al", 6.362, 1.414, 14.257], ["Cu", 4.241, 13.86, 14.47], ["Cu", 0.003, 13.856, 14.478], ["Al", 3.474, 5.176, 14.491], ["Al", 0.77, 5.174, 14.5], ["Al", 6.351, 8.922, 14.742], ["Al", 2.124, 12.487, 14.848], ["Al", 7.725, 16.196, 15.048], ["Al", 5.017, 16.199, 15.053], ["Cu", 4.243, 7.53, 15.067], ["Cu", -0.01, 7.534, 15.078], ["Al", 2.129, 2.506, 15.292]], "upper_crystal": {"fills_the_heights_above_A": 15.359, "vectors_A": [[-8.4873, 0.0, 0.0], [0.0, -17.4107, 0.0], [4.2438, -6.3494, 0.5838]], "atoms_A": [["Cu", 8.485, 7.512, 15.067], ["Cu", 8.489, 9.15, 13.316], ["Al", 5.015, 8.231, 17.403], ["Al", 7.716, 6.794, 12.732], ["Al", 6.366, 6.131, 15.418], ["Al", 6.365, 8.893, 14.717]]}}, "notes_on_the_results": {"doubts": ["The disturbed atoms spread over 11 Å, which leaves on average only 5 Å of undisturbed crystal between one boundary and the next, so thicker grains may give other values.", "In r²SCAN another form, within 0.05 J/m² of this one, resists 6% less."]}, "run_times": ["r²SCAN relaxation of the bulk, in our DFT code (6 atoms): 52 s on 16 vCPUs (AMD EPYC).", "r²SCAN relaxation of the two strained crystals, in our DFT code (6 atoms): 34 s on one H100.", "search for the boundary's low forms, on the learned potentials NEP89, PET-MAD-XS and PET-MAD, 5 runs: 7,557 to 7,664 s each on 32 vCPUs (AMD EPYC, Intel Xeon).", "anneals by molecular dynamics, and relaxations with a learned potential, and not DFT, 3 runs (306 to 318 atoms): 750 to 798 s each on one shared H100.", "r²SCAN relaxation of a form of the boundary, in our DFT code, 20 runs (306 to 324 atoms): 443 to 2,304 s each on 32 vCPUs (AMD EPYC, Intel Xeon).", "r²SCAN single points of the grains' perfect crystals, in our DFT code (6 atoms): 32 s on 16 vCPUs (Intel Xeon).", "r²SCAN single point of the bicrystal, in our DFT code, 2 runs (312 to 324 atoms): 117 to 139 s each on one H100.", "r²SCAN single points of the grains' perfect crystals, in our DFT code (6 atoms): 22 s on one H100.", "PBEsol relaxation of the bulk, in our DFT code (6 atoms): 36 s on 16 vCPUs (AMD EPYC).", "PBEsol single point of the bicrystal, in our DFT code (312 atoms): 64 s on one H100.", "PBEsol single points of the grains' perfect crystals, in our DFT code (6 atoms): 13 s on one H100.", "RPBE relaxation of the bulk, in our DFT code (6 atoms): 35 s on 16 vCPUs (AMD EPYC).", "RPBE single point of the bicrystal, in our DFT code (312 atoms): 78 s on one H100.", "RPBE single points of the grains' perfect crystals, in our DFT code (6 atoms): 13 s on one H100.", "r²SCAN transmission in our DFT code, 2 runs (464 to 470 atoms): 242 to 245 s each on one H100.", "PBEsol transmission in our DFT code (464 atoms): 180 s on one H100.", "LAK transmission in our DFT code (464 atoms): 730 s on one H100."]}